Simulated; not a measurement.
{"formula": "BaCu4Al8", "space_group": "I4/mmm", "property": "plasma frequency and Fermi velocity", "method": {"name": "r²SCAN", "program": "The DFT code and BoltzTraP2 26.3.1", "known_error": "In our tests on 28 metals, its plasma frequencies missed the measured ones by 13% in the median and were mostly too high, most of all in the magnets Fe and FeSn, at 1.7 and 2.6 times the measured."}, "notes": ["BoltzTraP2 interpolated the bands from 1765 irreducible k-points. The sums over the Fermi surface are at 300 K, without spin–orbit coupling. The plasma frequency is Drude's, unscreened. All electrons are taken to have one mean free path λ, which isn't calculated. Correlations that make electrons heavier are left out."], "structure": {"cell": {"a": 8.984, "c": 5.164}, "sites": [["Ba", "2a", 0, 0, 0], ["Cu", "8f", 0.25, 0.25, 0.25], ["Al", "8i", 0.3516, 0, 0], ["Al", "8j", 0.2725, 0.5, 0]], "relaxed_in": "r²SCAN", "starting_structure": "a calculated one, made by putting other elements into a structure from the Materials Project or the Crystallography Open Database and relaxing it with the learned potential PET-OMat"}, "values": {"plasma_frequency_eV": 4.57, "rms_fermi_velocity_1e5_m_per_s": 7.27, "resistivity_times_mean_free_path_1e-16_ohm_m2": 18.2, "lowest_plasma_frequency_eV": 4.52, "highest_plasma_frequency_eV": 4.66, "resistivity_times_mean_free_path_along_best_axis_1e-16_ohm_m2": 17.7, "resistivity_times_mean_free_path_along_worst_axis_1e-16_ohm_m2": 18.4}, "ground_state": {"method": "r²SCAN", "program": "dft", "energy_above_hull_meV_per_atom": 61, "magnetic_order": "none"}, "notes_on_the_results": {"notes": ["The plasma frequency is 4.52 eV in the ab plane and 4.66 along c, with a root mean square of 4.57. On their own k-mesh, these sums have 0.24 states per eV and atom at the Fermi level.", "The resistivity times λ is 18.4 × 10⁻¹⁶ Ω m² in the ab plane and 17.7 along c, with a harmonic mean of 18.2."]}, "run_times": {"this_property": ["r²SCAN single point with band energies (13 atoms, 256 k-points, bands at 46 k-points): 19 s on 4 vCPUs (AMD EPYC).", "r²SCAN single point with band energies, 9 runs (13 atoms, 256 k-points): from 8 s (bands at 120 k-points) to 25 s (bands at 883 k-points) on 16 vCPUs (AMD EPYC), summing to 2.5 min.", "BoltzTraP2, band interpolation and Boltzmann transport, 5 runs (13 atoms, 7 bands): from 5 s (46 irreducible k-points) to 26 s (1,765 irreducible k-points) on 4 vCPUs (AMD EPYC), summing to 57 s.", "Together these used 45 vCPU-minutes."]}}